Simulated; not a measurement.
{"title": "the dangling bond of (*Si)₂(*SiH)Si• taking F from NF₃, on Si(100)-(2×1), with one H on each dimer atom", "sort": "a dangling bond's halogenation", "process": "chemical etching, by neutral molecules or atoms in a vacuum, with no ions, light or solvent", "equation": "(*Si)₂(*SiH)Si• + NF₃(g) → (*Si)₂(*SiH)SiF + NF₂(g)", "notation": "A star marks an atom that is bound to the rest of the solid, a dot a dangling bond, and (g) one molecule or atom in the gas.", "surface": "Si(100)-(2×1), with one H on each dimer atom. On the reacting Si atom, H was taken off, which leaves a dangling bond.", "molecules": ["NF₃, nitrogen trifluoride"], "series": [{"series": "A dangling bond takes a halogen from a molecule (the surface: Si(100)-(2×1), with one H on each dimer atom; the site: 1; the atom's end groups: none; the atom's bonds to the solid: 3)", "what_changes": "the etchant", "here": "NF₃"}, {"series": "A dangling bond takes a halogen from a molecule (the etchant: NF₃; the atom's end groups: none; the atom's bonds to the solid: 3)", "what_changes": "the surface and its site", "here": "Si(100)-(2×1), with one H on each dimer atom; site 1; (*Si)₂(*SiH)Si"}], "method": {"slab": "The slab was cut from the bulk crystal, with 7 atomic layers and an H-capped back. The lowest 2 layers and their H are held. For this record DFT relaxed all but the 32 held atoms of the slab's 79 (Si₅₆H₂₃), in a periodic cell of 10.87 by 10.87 Å at 90° (1.18 nm²) that is 30 Å high. The cell's sides and the held atoms' places were set beforehand, with our DFT code, another plane-wave PAW code.", "dft": "Plane-wave PAW DFT in VASP 6.6.1, with a cutoff of 500 eV, a 2×2 mesh of k-points shifted from Γ by 0.5 and 0.5 of a step, Gaussian smearing of 0.01 eV and a dipole correction. Each gas is one molecule in a box, at the same cutoff. The PAW datasets are VASP's F_GW_new, H_GW, N_GW_new and Si, whose projectors are applied in real space on slabs. Structures were converged on r²SCAN+rVV10's own forces, to 0.03 eV/Å unless a doubt says otherwise, by our optimiser, in which a learned potential only chooses the next point. Each energy is then a single point from a fresh start, with its total moment held at a whole number. Where a closed shell on a slab had orbitals that polarise easily, or a narrow gap, a start with opposed moments was tried too, and a triplet if that won, if the gap was narrow or, in r²SCAN+rVV10, if one atom had filled and empty levels close together. A molecule with a small gap was tried at other total moments. Other methods began from r²SCAN+rVV10's moments, and on a slab kept an open shell's total. The lowest state is given, and that search can miss a lower one. The values in HSE06-D3(BJ), rev-vdW-DF2 and RPBE are such single points on r²SCAN+rVV10's structures, and not those methods' own minima or saddles. RPBE has no dispersion term, so can put a state that dispersion binds, as it does a large adsorbed molecule, far too high. Short launches in RPBE start each run, seed its spins, and print the charges of r²SCAN+rVV10's orbitals, which they then hold still. Their energies and forces, of which VASP can warn, aren't used. HSE06's exact exchange is on VASP's coarser grid (PRECFOCK = Fast), which by an estimate puts about 1% of such cases off by 0.02 to 0.05 eV, or over 10% of a small value.", "search": "Paths were searched with the potential PET-MAD (PET-MAD-S 1.6, learned from r²SCAN without spin), with D3(BJ) added. From 1 choice of reacting atoms it relaxed 112 poses with the bonds half made, tried to climb from 16 of them to saddles, and drove the bonds from 10 other starts, and found 9 paths, repeats included. 3 of the lowest paths were then tried in DFT. The record gives one that runs downhill from the gas if there is one, and otherwise the lowest, preferring those without side reactions. Each saddle has a negative curvature in DFT, and was followed down on both sides. A lower path, or another reaction altogether, may exist. Any barrier between the gas and the path's start wasn't searched for in DFT. Beside those counts, a second search from 40 new starts, with another learned potential, offered DFT no further path. The lowest product was also sought by a second search, from new starts.", "clusters": "A value “on a cluster” is the slab's in HSE06-D3(BJ), plus the named method's less HSE06-D3(BJ)'s on H9F3NSi4, which is cut from each structure around the reacting atoms, with H on its 8 cut bonds. A gas is its own cluster. Those runs are PySCF's, all-electron and scalar-relativistic (X2C), with density fitting and no counterpoise correction. The functionals are in x2c-TZVPPall with added diffuse functions, and the VV10 and rVV10 terms are evaluated on densities that were converged without them. CCSD(T) is on restricted Hartree–Fock orbitals in x2c-TZVPPall, with a frozen core, and without the empty natural orbitals that MP2 and HSE06 hardly fill. MP2 adds those orbitals and the step to x2c-QZVPPall with diffuse functions, without extrapolating. Whatever the cluster leaves out, such as most of a molecule's binding by dispersion, stays the hybrid's. As a test of the cut, the change from r²SCAN+rVV10 to HSE06-D3(BJ) in the barrier differs by 0.02 eV between cluster and slab, or 16% of that value. In six steps of deposition, ωB97M-V's values on a cluster lay a mean 0.07 eV (6%) from its values on the whole slab in our DFT code, mostly binding more, and 0.19 eV (25%) for one adsorption.", "zero_point_terms": "They are harmonic, from the vibrations of 9 atoms at and around the reacting bonds, with all the others held. DFT's are from central differences of 0.03 Å, which soften the turning of an X–H, so that a free H₂'s or HF's reads up to about 200i cm⁻¹. "}, "known_errors": ["For five abstractions of H from silanes and germane by H or Br atoms in the gas, whose measured activation energies are 0.03 to 0.22 eV, r²SCAN+rVV10 and HSE06-D3(BJ) gave no barrier, and CCSD(T) on r²SCAN+rVV10's paths was 67% too low, so all missed our mark. These checks, and any counts of repeated searches, are from calculations in our DFT code, another code. The quickest 26 of 28 steps that were searched afresh in both codes had the same sort of outcome, though in one a search found only a part of the path. Their r²SCAN+rVV10 barriers and other energies differed by a mean 0.018 eV (under 2%), and by at most 0.05 eV but for two reaction energies (0.13 and 0.28 eV), whose searches probably found different products. The other 2 weren't compared.", "In a random 44 steps with a whole barrier, a harder search from another seed moved that by a mean 0.04 eV (3%), and lowered no highest saddle by over 0.05 eV, but in two it found only a barrier 0.3 or 0.5 eV (5 or 48%) higher. Of eight with a partial or stray path, it lowered one by 1.05 eV (75% of those barriers' mean). Of 11 with no barrier, it gave a saddle in one. ", "Energies are electronic ones, extrapolated to no smearing, with no zero-point, thermal or entropy terms and no spin–orbit coupling. They hold for this slab and coverage, and the slab's size wasn't varied for this case."], "doubts": ["Semilocal DFT spreads an unpaired electron too widely, which usually lowers a radical's barriers, and can remove them.", "This is the flat monohydride, whereas a wafer that was last cleaned in HF is rougher and richer in H."], "reacting_bonds": {"mechanism_searched": "The reacting Si atom takes F from the molecule, whose rest leaves as a radical.", "site_and_mechanism": "directly", "bonds_to_form": ["Si49–F81"], "bonds_to_break": ["F81–N80"]}, "outcome": "One saddle was found on the path. The step's largest rise is from the path's end to the products apart.", "values": [{"quantity": "barrier", "definition": "The energy of the saddle less that of the path's start.", "eV": {"r²SCAN+rVV10": 0.14, "CCSD(T) on a cluster": 0.34, "HSE06-D3(BJ)": 0.26, "rev-vdW-DF2": 0.02, "RPBE": 0.02, "ωB97M-V on a cluster": 0.34}, "agreement": "The slab's 3 methods with dispersion span 0.24 eV, or 171% of r²SCAN+rVV10's value.", "zero_point_term_to_add_eV": {"r²SCAN+rVV10": -0.04}}, {"quantity": "saddle's energy from the gas", "definition": "The energy of the saddle less that of the reactants apart. It's negative where the saddle lies below the gas's level.", "eV": {"r²SCAN+rVV10": -0.03, "CCSD(T) on a cluster": 0.23, "HSE06-D3(BJ)": 0.15, "rev-vdW-DF2": -0.12, "RPBE": 0.16, "ωB97M-V on a cluster": 0.22}, "agreement": "The slab's 3 methods with dispersion disagree on the sign, and span 0.27 eV.", "zero_point_term_to_add_eV": {"r²SCAN+rVV10": -0.03}}, {"quantity": "reverse barrier", "definition": "The energy of the saddle less that of the path's end.", "eV": {"r²SCAN+rVV10": 3.4, "CCSD(T) on a cluster": 3.7, "HSE06-D3(BJ)": 3.45, "rev-vdW-DF2": 3.04, "RPBE": 3.01, "ωB97M-V on a cluster": 3.68}, "agreement": "The slab's 3 methods with dispersion span 0.41 eV, or 12% of r²SCAN+rVV10's value.", "zero_point_term_to_add_eV": {"r²SCAN+rVV10": -0.01}}, {"quantity": "largest rise", "definition": "Each method's own largest rise from one state to a later one, between the reactants and the products, among the states that it calculated. In r²SCAN+rVV10 it's from the path's end to the products apart.", "eV": {"r²SCAN+rVV10": 0.18, "CCSD(T) on a cluster": 0.34, "HSE06-D3(BJ)": 0.26, "rev-vdW-DF2": 0.13, "RPBE": 0.16, "ωB97M-V on a cluster": 0.34}, "agreement": "The slab's 3 methods with dispersion span 0.13 eV, or 72% of r²SCAN+rVV10's value.", "zero_point_term_to_add_eV": {"r²SCAN+rVV10": -0.01}}, {"quantity": "adsorption energy", "definition": "The energy of the path's start less that of the reactants apart. It's negative where the gas binds, before it reacts. Only places near the reacting sites were searched.", "eV": {"r²SCAN+rVV10": -0.17, "CCSD(T) on a cluster": -0.11, "HSE06-D3(BJ)": -0.11, "rev-vdW-DF2": -0.14, "RPBE": 0.14, "ωB97M-V on a cluster": -0.11}, "agreement": "The slab's 3 methods with dispersion agree on the sign, and span 0.06 eV, or 35% of r²SCAN+rVV10's value. RPBE, without dispersion, has the opposite sign to r²SCAN+rVV10.", "zero_point_term_to_add_eV": {"r²SCAN+rVV10": 0.01}}, {"quantity": "reaction energy", "definition": "The energy of the products apart less that of the reactants apart. It's negative where the step releases energy. The surface after was relaxed from this path's end, and may not be in its lowest form.", "eV": {"r²SCAN+rVV10": -3.25, "CCSD(T) on a cluster": -3.35, "HSE06-D3(BJ)": -3.2, "rev-vdW-DF2": -3.02, "RPBE": -3.01, "ωB97M-V on a cluster": -3.33}, "agreement": "The slab's 3 methods with dispersion agree on the sign, and span 0.23 eV, or 7% of r²SCAN+rVV10's value. RPBE, without dispersion, has the same sign as r²SCAN+rVV10.", "zero_point_term_to_add_eV": {"r²SCAN+rVV10": -0.04}}, {"quantity": "reaction energy before anything leaves", "definition": "The energy of the path's end less that of the reactants apart.", "eV": {"r²SCAN+rVV10": -3.43, "CCSD(T) on a cluster": -3.47, "HSE06-D3(BJ)": -3.31, "rev-vdW-DF2": -3.16, "RPBE": -2.85, "ωB97M-V on a cluster": -3.46}, "agreement": "The slab's 3 methods with dispersion agree on the sign, and span 0.27 eV, or 8% of r²SCAN+rVV10's value. RPBE, without dispersion, has the same sign as r²SCAN+rVV10.", "zero_point_term_to_add_eV": {"r²SCAN+rVV10": -0.02}}, {"quantity": "desorption energy of what leaves", "definition": "The energy of the products apart less that of the path's end. It includes the surface's relaxation afterwards, and no barrier to it was searched for.", "eV": {"r²SCAN+rVV10": 0.18, "CCSD(T) on a cluster": 0.12, "HSE06-D3(BJ)": 0.11, "rev-vdW-DF2": 0.13, "RPBE": -0.16, "ωB97M-V on a cluster": 0.13}, "agreement": "The slab's 3 methods with dispersion agree on the sign, and span 0.07 eV, or 39% of r²SCAN+rVV10's value. RPBE, without dispersion, has the opposite sign to r²SCAN+rVV10.", "zero_point_term_to_add_eV": {"r²SCAN+rVV10": -0.01}}], "rate_constants": {"about": "log₁₀ of rates in s⁻¹ over one saddle at one site, by harmonic transition-state theory. Each takes its method's energies, and r²SCAN+rVV10's quantum vibrations of the atoms that the zero-point terms cover, with those under 50 cm⁻¹ raised to that. The spread is that of the methods with dispersion. It isn't the whole error, since tunnelling, other paths, anharmonic motion and the other atoms' entropy are left out. None is given where a barrier is too low for the theory, or from a molecule that the method binds by under 3kT. They haven't been checked against measurements, and aren't rates of growth or etching.", "tables": [{"of": "From the gas over the saddle. It's for a free site and an ideal gas at 1 Torr, and holds while adsorbed molecules mostly desorb again. None is given where they would mostly fill the site.", "rates": [{"celsius": 25, "log10_per_second": {"r²SCAN+rVV10": 3.0, "CCSD(T) on a cluster": -1.4, "HSE06-D3(BJ)": 0.0, "rev-vdW-DF2": 4.5, "RPBE": -0.2, "ωB97M-V on a cluster": -1.3}, "spread_in_decades": 5.9}, {"celsius": 250, "log10_per_second": {"r²SCAN+rVV10": 3.1, "CCSD(T) on a cluster": 0.6, "HSE06-D3(BJ)": 1.4, "rev-vdW-DF2": 4.0, "RPBE": 1.3, "ωB97M-V on a cluster": 0.6}, "spread_in_decades": 3.4}, {"celsius": 600, "log10_per_second": {"r²SCAN+rVV10": 3.3, "CCSD(T) on a cluster": 1.9, "HSE06-D3(BJ)": 2.3, "rev-vdW-DF2": 3.9, "RPBE": 2.3, "ωB97M-V on a cluster": 1.9}, "spread_in_decades": 2.0}]}, {"of": "From the path's start over the saddle. The molecule can desorb instead, so this doesn't rank gases by how readily they react.", "rates": [{"celsius": 25, "log10_per_second": {"r²SCAN+rVV10": 10.9, "CCSD(T) on a cluster": 7.5, "HSE06-D3(BJ)": 8.8, "rev-vdW-DF2": null, "RPBE": null, "ωB97M-V on a cluster": 7.5}}, {"celsius": 250, "log10_per_second": {"r²SCAN+rVV10": 11.7, "CCSD(T) on a cluster": null, "HSE06-D3(BJ)": null, "rev-vdW-DF2": null, "RPBE": null, "ωB97M-V on a cluster": null}}]}, {"of": "Backwards from the path's end over the saddle. The molecule can desorb instead, so this doesn't rank gases by how readily they react.", "rates": [{"celsius": 25, "log10_per_second": {"r²SCAN+rVV10": -45.0, "CCSD(T) on a cluster": -50.0, "HSE06-D3(BJ)": -45.9, "rev-vdW-DF2": -38.8, "RPBE": null, "ωB97M-V on a cluster": -49.8}, "spread_in_decades": 11.2}, {"celsius": 250, "log10_per_second": {"r²SCAN+rVV10": -20.3, "CCSD(T) on a cluster": null, "HSE06-D3(BJ)": null, "rev-vdW-DF2": null, "RPBE": null, "ωB97M-V on a cluster": null}}]}]}, "notes": ["A separate search over sites and conformers found no product of this equation alone that lies more than 0.05 eV below this path's."], "states": {"about": "All of these are r²SCAN+rVV10's, unless a key names another method. An atom's number is its place in the cell, and a bonded neighbour is any atom within about 1.3 times the sum of the covalent radii, which at a saddle can be a mere contact. Energies count from the surface before the step, with any arriving gas far away. An imaginary wavenumber is from DFT's curvature along a direction that the optimiser's model gave, so its size is roughly a lower limit. Stiff vibrations are the harmonic ones above 1300 cm⁻¹, of the atoms around the reacting bonds alone. An atom's moment is that within its Voronoi cell. A slab's gap and edges are those of the whole thin slab at its k-points, surface states and underside included, so they aren't the material's own. Those points omit Γ, so they can overstate even the slab's gap, and serve only to compare states. Where a molecule has no bound empty level, its LUMO is a state of its box. The dipole is the whole cell's, and is positive where its positive end is on top. Bader's charges are left out where their basins were doubtful, and on a slab with covalent bonds between like atoms, where their signs can mislead. Hirshfeld's are on another scale, and are usually several times smaller. ", "in_order": [{"state": "the surface before the step", "is": "a minimum", "stiff_vibrations_per_cm": [2159], "bonded_neighbours_Å": {"Si49": "Si41 2.34, Si48 2.34, Si52 2.40"}, "hirshfeld_charges_e": {"Si49": 0.02}, "moments_muB": {"cell": 1.0, "Si49": 0.67}, "gap_eV": {"r²SCAN+rVV10": 1.13, "HSE06-D3(BJ)": 1.48}, "band_edges_from_the_vacuum_eV": {"r²SCAN+rVV10": {"highest_filled": -5.11, "lowest_empty": -3.98}, "HSE06-D3(BJ)": {"highest_filled": -5.3, "lowest_empty": -3.82}}, "dipole_e_Å": 0.03}, {"state": "the arriving gas", "is": "a molecule of NF₃", "lengths_Å": {"F81–N80": 1.38}, "bonded_neighbours_Å": {"N80": "F83 1.38, F82 1.38, F81 1.38", "F81": "N80 1.38"}, "hirshfeld_charges_e": {"N80": 0.21, "F81": -0.07}, "homo_lumo_gap_eV": {"r²SCAN+rVV10": 8.01, "HSE06-D3(BJ)": 9.67}}, {"state": "the path's start", "is": "a minimum", "energy_eV": -0.17, "lengths_Å": {"Si49–F81": 3.89, "F81–N80": 1.38}, "stiff_vibrations_per_cm": [2159], "bonded_neighbours_Å": {"Si49": "Si41 2.34, Si48 2.34, Si52 2.40", "N80": "F82 1.38, F81 1.38, F83 1.39", "F81": "N80 1.38"}, "hirshfeld_charges_e": {"Si49": 0.01, "N80": 0.22, "F81": -0.06}, "moments_muB": {"cell": 1.0, "Si49": 0.64}, "gap_eV": {"r²SCAN+rVV10": 1.13, "HSE06-D3(BJ)": 1.48}, "dipole_e_Å": 0.07}, {"state": "the saddle", "is": "a saddle", "energy_eV": -0.03, "lengths_Å": {"Si49–F81": 2.59, "F81–N80": 1.53}, "angles_deg": {"N80–F81–Si49": 171}, "imaginary_wavenumber_per_cm": 424, "stiff_vibrations_per_cm": [2160], "bonded_neighbours_Å": {"Si49": "Si48 2.34, Si41 2.34, Si52 2.39", "N80": "F82 1.36, F83 1.37, F81 1.53", "F81": "N80 1.53"}, "hirshfeld_charges_e": {"Si49": 0.04, "N80": 0.21, "F81": -0.13}, "moments_muB": {"cell": 1.0, "Si49": 0.5, "N80": 0.14}, "gap_eV": {"r²SCAN+rVV10": 1.0, "HSE06-D3(BJ)": 1.32}, "dipole_e_Å": 0.03}, {"state": "the path's end", "is": "a minimum", "energy_eV": -3.43, "lengths_Å": {"Si49–F81": 1.62, "F81–N80": 2.84}, "stiff_vibrations_per_cm": [2157], "bonded_neighbours_Å": {"Si49": "F81 1.62, Si41 2.35, Si48 2.36, Si52 2.41", "N80": "F82 1.35, F83 1.37", "F81": "Si49 1.62"}, "hirshfeld_charges_e": {"Si49": 0.18, "N80": 0.13, "F81": -0.2}, "moments_muB": {"cell": 1.0, "N80": 0.8}, "gap_eV": {"r²SCAN+rVV10": 1.41, "HSE06-D3(BJ)": 2.09}, "dipole_e_Å": -0.06}, {"state": "the surface after the step", "is": "a minimum", "lengths_Å": {"Si49–F81": 1.62}, "stiff_vibrations_per_cm": [2159], "bonded_neighbours_Å": {"Si49": "F81 1.62, Si41 2.35, Si48 2.35, Si52 2.41", "F81": "Si49 1.62"}, "hirshfeld_charges_e": {"Si49": 0.18, "F81": -0.2}, "gap_eV": {"r²SCAN+rVV10": 1.66, "HSE06-D3(BJ)": 2.09}, "band_edges_from_the_vacuum_eV": {"r²SCAN+rVV10": {"highest_filled": -5.44, "lowest_empty": -3.78}, "HSE06-D3(BJ)": {"highest_filled": -5.7, "lowest_empty": -3.61}}, "dipole_e_Å": -0.09}, {"state": "the leaving gas", "is": "a molecule of NF₂", "bonded_neighbours_Å": {"N80": "F82 1.36, F83 1.36"}, "hirshfeld_charges_e": {"N80": 0.12}, "moments_muB": {"molecule": 1.0, "N80": 0.79}, "homo_lumo_gap_eV": {"r²SCAN+rVV10": 3.43, "HSE06-D3(BJ)": 5.02}}]}, "structures": {"about": "Positions in Å of the reacting groups and the atoms that hold them, with the vacuum along +z. The minima and saddles are r²SCAN+rVV10's. The slab is periodic in its plane, so two bonded atoms may be printed a cell apart.", "the path's start": "Si41 4.15 6.73 13.72; Si48 1.43 4.00 13.73; Si49 3.24 4.91 14.89; Si52 4.94 3.22 14.94; N80 0.07 5.83 17.89; F81 1.31 6.43 17.91; F82 0.30 4.66 18.57; F83 0.00 5.38 16.57", "the saddle": "Si41 4.15 6.74 13.72; Si48 1.42 4.00 13.72; Si49 3.25 4.91 14.86; Si52 4.94 3.22 14.93; N80 0.84 6.18 17.93; F81 1.86 5.76 16.86; F82 1.18 5.33 18.95; F83 -0.29 5.59 17.43", "the path's end": "Si41 4.16 6.73 13.72; Si48 1.43 4.00 13.74; Si49 3.25 4.92 14.92; Si52 4.95 3.21 14.93; N80 0.43 5.80 17.77; F81 2.89 5.32 16.44; F82 0.72 4.63 18.38; F83 0.02 5.41 16.53"}, "run_times": ["search for the step's paths with the learned potential PET-MAD and D3(BJ) (83 atoms): 1,552 s on 16 vCPUs (AMD EPYC).", "starts for a second search with the learned potential PET-MAD and D3(BJ) (83 atoms): 250 s on 8 vCPUs (AMD EPYC).", "searches for saddles and their ends with a learned potential, and not DFT (83 atoms): 32 s on one shared H100.", "search for the lowest product with the learned potential PET-MAD and D3(BJ) (83 atoms): 104 s on 16 vCPUs (AMD EPYC).", "first guesses at the step's saddles with the learned potential PET-MAD and D3(BJ) (83 atoms): 296 s on 16 vCPUs (AMD EPYC).", "relaxations with a learned potential, and not DFT (80 atoms): 37 s on one shared H100.", "checks of the proposed structures with the learned potential PET-MAD and D3(BJ) (83 atoms): 30 s on 8 vCPUs (AMD EPYC).", "single points of a molecule or a capped cluster in HSE06-D3(BJ), ωB97M-V, r²SCAN+rVV10, in a triple-zeta basis, in PySCF, 7 runs (3 to 17 atoms): 16 to 311 s each on 8 vCPUs (AMD EPYC, Intel Xeon).", "CCSD(T) of a molecule or a capped cluster in a triple-zeta basis, with MP2 in a quadruple-zeta one, in PySCF, 4 runs (13 to 17 atoms): 186 to 3,347 s each on 16 vCPUs (AMD EPYC, Intel Xeon).", "CCSD(T) of a molecule or a capped cluster in a triple-zeta basis, with MP2 in a quadruple-zeta one, in PySCF, 3 runs (3 to 14 atoms): 25 to 102 s each on 8 vCPUs (AMD EPYC)."]}